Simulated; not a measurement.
{"formula": "Sr4BiPO", "space_group": "I4mm", "property": "electronic permittivity and Born charges", "method": {"name": "HSE06 perturbation theory, with the ions held, on the structure from r²SCAN+rVV10", "program": "dft", "known_error": "In our tests of HSE06 on 19 crystals without moments, the electronic permittivity was typically 2% from the measured one, and at worst 35% too low."}, "notes": ["The indices and the reflectance, at normal incidence, hold well below the gap and above the vibrations, and the polarisability is by Clausius and Mossotti's relation. A single permittivity is a mean over directions, and the single index and the reflectance follow from the mean electronic permittivity. The principal indices are listed lowest first, and the birefringence is their spread.", "Tensors have x along a and y in the plane of a and b, and a Born tensor is that of the atom at its site's listed position, with a row for each direction of the field. An element's sites are numbered in the structure's order.", "The structure's stability wasn't tested in HSE06.", "The values leave out spin–orbit coupling.", "The remaining notes are on the crystal's structure and ground state.", "Without spin–orbit coupling, the gap in r²SCAN+rVV10 of a compound of Pb, Bi or Po can be far wider than the real one, as it is in PbTe and Bi₂Te₃.", "With spin–orbit coupling a gap in r²SCAN+rVV10 is usually too narrow, so it needn't be nearer the real one than the gap without."], "caution": "Some of these results are doubtful; see the notes after them.", "structure": {"cell": {"a": 4.863, "c": 17.161}, "sites": [["Sr", "2a", 0, 0, 0], ["Sr", "2a", 0, 0, 0.3554], ["Sr", "4b", 0, 0.5, 0.1578], ["Bi", "2a", 0, 0, 0.8043], ["P", "2a", 0, 0, 0.5336], ["O", "2a", 0, 0, 0.142]], "relaxed_in": "r²SCAN+rVV10", "starting_structure": "a calculated one from the Alexandria database"}, "values": {"electronic_permittivity": 7.05, "refractive_index": 2.66, "principal_refractive_indices": [2.592, 2.686, 2.686], "birefringence": 0.094, "reflectance_below_the_gap": 0.205, "electronic_polarisability_Å3_per_formula_unit": 32.4, "electronic_permittivity_tensor": [[7.21, 0, 0], [0, 7.21, 0], [0, 0, 6.72]], "born_charges_e": [{"site": "Sr1", "mean": 2.43, "tensor": [[2.36, 0, 0], [0, 2.36, 0], [0, 0, 2.56]]}, {"site": "Sr2", "mean": 2.2, "tensor": [[2.36, 0, 0], [0, 2.36, 0], [0, 0, 1.87]]}, {"site": "Sr3", "mean": 2.32, "tensor": [[2.62, 0, 0], [0, 2.05, 0], [0, 0, 2.3]]}, {"site": "Bi", "mean": -2.85, "tensor": [[-2.96, 0, 0], [0, -2.96, 0], [0, 0, -2.63]]}, {"site": "P", "mean": -3.33, "tensor": [[-3.19, 0, 0], [0, -3.19, 0], [0, 0, -3.62]]}, {"site": "O", "mean": -3.09, "tensor": [[-3.24, 0, 0], [0, -3.24, 0], [0, 0, -2.78]]}]}, "ground_state": {"method": "r²SCAN+rVV10", "program": "dft", "energy_above_hull_meV_per_atom": 3, "magnetic_order": "none"}, "notes_on_the_results": {"notes": ["Where the gap without exact exchange is narrow or closed, as it is here, HSE06's electronic permittivity can be far off."]}, "run_times": {"this_property": ["HSE06 single point (7 atoms, 75 k-points): 19 s on 16 vCPUs (AMD EPYC).", "HSE06 DFPT permittivity and Born charges with their ground state (7 atoms, 75 k-points, 144-point k-mesh for the field's response in a reduced basis, 1,920-point k-mesh for the sum of the electric susceptibility, 3×3×3 k-mesh for the exact exchange in that response): 16 min on 32 vCPUs (AMD EPYC).", "Together these used 8.5 vCPU-hours."]}}